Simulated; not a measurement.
{"series": "Al in place of Cd at the dislocations of CdTe", "what_changes": "the dislocation", "about": "These values are gathered from the members' own records, and the series may have further members that aren't given here. A pair of members is compared in the methods that have both. The methods disagree on it if two put it in opposite orders, each by more than any stated margin, and it's otherwise too close to tell if one is within that margin. Signs are counted likewise. A percentage is null where the mean size is within the margin. Agreement between methods doesn't show that they're right.", "quantities": [{"quantity": "the binding energy at the best place found, with the Fermi level at mid-gap unless a note says otherwise, in eV (positive for attraction)", "methods_and_checks": ["Plane-wave PAW DFT, on periodic arrays of dislocations 1 to 4 nm apart. r²SCAN relaxed the structures, and the other methods are single points. This kind of calculation missed its small check against measurements. In Si, r²SCAN binds neutral O 44% and neutral B 90% more strongly than measured, and neutral Au 53% more weakly, though measurements average over sites. A weaker check of sites, mostly against images of nitride alloys, passed with 9 of 10: in eight cases in GaN, AlN and diamond (four from one experiment) r²SCAN puts the solute on the observed side of the core, as its size alone would, and in GaN it picks the dislocation that gathers more Al, but not the one that gathers more Mg. Binding energies in other hosts, and the charge levels, are unchecked."], "members": [{"member": "30° Shockley partial (Cd core)", "note": "Its charge is +1 at the core and +1 in the perfect crystal. Its record lists doubts.", "r²SCAN": -0.15, "HSE06": -0.15, "dielectric-dependent r²SCAN hybrid": -0.16}, {"member": "30° Shockley partial (Te core)", "note": "Its charge is +1 at the core and +1 in the perfect crystal. Its Fermi level is 57% of the way up the gap. Its record lists doubts."}, {"member": "Frank partial of interstitial type (Cd core)", "note": "Its charge is +1 at the core and +1 in the perfect crystal. Its Fermi level is 65% of the way up the gap. Its record lists doubts.", "HSE06": 0.56, "dielectric-dependent r²SCAN hybrid": 0.56}, {"member": "Frank partial of interstitial type (Te core)", "note": "Its charge is +1 at the core and +1 in the perfect crystal. Its record lists doubts.", "r²SCAN": 0.39, "HSE06": 0.41, "dielectric-dependent r²SCAN hybrid": 0.41}, {"member": "perfect screw dislocation (shuffle set)", "note": "Its charge is +1 at the core and +1 in the perfect crystal.", "r²SCAN": 0.08, "HSE06": 0.09, "dielectric-dependent r²SCAN hybrid": 0.09}]}]}